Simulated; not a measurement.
{"formula": "Sr3PdIn3Sn2", "space_group": "P-62m", "property": "plasma frequency and Fermi velocity", "method": {"name": "r²SCAN", "program": "The DFT code and BoltzTraP2 26.3.1", "known_error": "In our tests on 28 metals, its plasma frequencies missed the measured ones by 13% in the median and were mostly too high, most of all in the magnets Fe and FeSn, at 1.7 and 2.6 times the measured."}, "notes": ["BoltzTraP2 interpolated the bands from 96 irreducible k-points. The sums over the Fermi surface are at 300 K, without spin–orbit coupling. The plasma frequency is Drude's, unscreened. All electrons are taken to have one mean free path λ, which isn't calculated. Correlations that make electrons heavier are left out."], "structure": {"cell": {"a": 7.792, "c": 4.803}, "sites": [["Sr", "3f", 0.4055, 0, 0], ["Pd", "1a", 0, 0, 0], ["In", "3g", 0.7705, 0, 0.5], ["Sn", "2d", "1/3", "2/3", 0.5]], "relaxed_in": "r²SCAN", "starting_structure": "a calculated one from the Alexandria database"}, "values": {"plasma_frequency_eV": 3.28, "rms_fermi_velocity_1e5_m_per_s": 5.54, "resistivity_times_mean_free_path_1e-16_ohm_m2": 26.9, "lowest_plasma_frequency_eV": 3.03, "highest_plasma_frequency_eV": 3.4, "resistivity_times_mean_free_path_along_best_axis_1e-16_ohm_m2": 26.5, "resistivity_times_mean_free_path_along_worst_axis_1e-16_ohm_m2": 27.9}, "ground_state": {"method": "r²SCAN", "program": "dft", "energy_above_hull_meV_per_atom": 33, "magnetic_order": "none"}, "notes_on_the_results": {"notes": ["The plasma frequency is 3.40 eV in the ab plane and 3.03 along c, with a root mean square of 3.28. On their own k-mesh, these sums have 0.38 states per eV and atom at the Fermi level.", "The resistivity times λ is 26.5 × 10⁻¹⁶ Ω m² in the ab plane and 27.9 along c, with a harmonic mean of 26.9."]}, "run_times": {"this_property": ["r²SCAN single point with band energies (9 atoms, 200 k-points, bands at 42 k-points): 30 s on 4 vCPUs (AMD EPYC).", "r²SCAN single point with band energies, 2 runs (9 atoms, 200 k-points): 16 s (bands at 96 k-points) and 29 s (bands at 320 k-points) on 16 vCPUs (AMD EPYC).", "BoltzTraP2, band interpolation and Boltzmann transport, 2 runs (9 atoms, 4 bands): 5 s (42 irreducible k-points) and 7 s (96 irreducible k-points) on 4 vCPUs (AMD EPYC).", "Together these used 15 vCPU-minutes."]}}